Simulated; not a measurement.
{"formula": "FeRh9Ga2", "space_group": "P4/mmm", "property": "magnetic ground state among collinear orders", "method": {"name": "r²SCAN", "program": "dft", "known_error": "On metals of V to Ni other than oxides and halides in our tests, it told rightly whether a magnet has a net moment or is an antiferromagnet in 82 of 96, made strong magnets' net moments 14% too large on average, and gave moments to 13 of 22 that have no magnetic order. Its competing phases and elements may have used any of our builds. Put on one zero, their energies agreed within 0.13 meV per atom in nine of ten, but about one magnetic run in fifty ended in another state."}, "notes": ["The moments are spins alone, and a site's is that within a sphere whose radius is about 0.4 of its atom's shortest bond.", "A label such as Rh1 counts that element's sites, in the structure's order.", "r²SCAN puts the magnetic metals Cr, Fe and Co too low in energy beside many of their compounds, so one that has been made can seem unstable, most of all where that element is among its competing phases.", "Plain r²SCAN's moments in the antiferromagnetic metals that we tested were about right where the measured ones are large, but 1 to 2 μB too high where those are about 2 μB or less. Plain r²SCAN also gives moments, small or large, to many metals that have no magnetic order."], "caution": "Some of these results are doubtful; see the notes after them.", "structure": {"cell": {"a": 3.79, "c": 11.414}, "sites": [["Fe", "1a", 0, 0, 0], ["Rh", "1c", 0.5, 0.5, 0], ["Rh", "2e", 0, 0.5, 0.5], ["Rh", "2h", 0.5, 0.5, 0.3306], ["Rh", "4i", 0, 0.5, 0.1631], ["Ga", "2g", 0, 0, 0.334]], "relaxed_in": "r²SCAN", "starting_structure": "a calculated one from the Alexandria database"}, "values": {"magnetic_order": "antiferromagnetic", "kind_of_order_is_decided_in_this_method": false, "net_moment_μB_per_formula_unit": 0.0, "site_moments_μB": {"Fe": [3.29, -3.29], "Rh1": [0.32, -0.32, 0.0], "Rh2": [0.08, -0.08, 0.0], "Rh3": [0.06, -0.06, 0.0], "Rh4": [0.22, -0.22, 0.14, -0.14, 0.0]}, "list_of_orders": [{"order": "the ground state's order (spins opposed in 1/4 of the Fe–Fe pairs at 3.80 Å and none at 11.37 Å)", "energy_meV_per_magnetic_atom": -8.4}, {"order": "parallel spins", "energy_meV_per_magnetic_atom": 0}, {"order": "spins opposed in none of the Fe–Fe pairs at 3.80 Å and all at 11.37 Å", "energy_meV_per_magnetic_atom": 0.2}, {"order": "spins opposed in half of the Fe–Fe pairs at 3.80 Å and all at 11.37 Å", "energy_meV_per_magnetic_atom": 36}, {"order": "spins opposed in all of the Fe–Fe pairs at 3.80 Å and none at 11.37 Å", "energy_meV_per_magnetic_atom": 176}]}, "ground_state": {"method": "r²SCAN", "program": "dft", "energy_above_hull_meV_per_atom": 76}, "notes_on_the_results": {"notes": ["By their coarse meshes of k-points, the list's energies can be several meV off.", "The magnetic order is undecided, since the lowest states are too close to rank with confidence. One of them has a net moment of 4.1 μB per formula unit, and the values are for another. Spins are opposed in 1/4 of the Fe–Fe pairs at 3.79 Å and in half at 5.36 Å. The spins form (100) layers 3.8 Å apart, two up and two down.", "This is the lowest state found from eight collinear starts. The list's distances and energies, per Fe, are from rougher runs with fewer k-points, on the structure relaxed from parallel spins. With the two compared states relaxed and with the full k-points, this state lies 1.7 meV per Fe below parallel spins. The list leaves out further states, from +39 up."]}}